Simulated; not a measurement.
{"property": "core-level binding energies and their shifts (XPS)", "surface": "Mo(110), with half a layer of O in threefold hollows (2×1)", "species": "SiH3(NiPr2) ((diisopropylamino)silane), after a reaction on the surface. It is split into C6H16NSi (bonded to the surface's O) and H (bonded to the surface's Mo). Within the adsorbate 1 Si–H bond opened.", "structure_from": "r²SCAN+rVV10 in our DFT code relaxed it, after a search with a learned potential. That search was for the whole adsorbate and met this product on the way, so other products may lie lower, and the barrier to it wasn't calculated. In that functional it lies at -2.20 eV from the clean slab and the free adsorbate.", "series": ["Core levels of the products of the adsorption of the monoaminosilanes on Mo(110), with half a layer of O in threefold hollows (2×1), changing the amino group", "Core levels of the products of the adsorption of SiH3(NiPr2) on metals with adsorbed O, changing the metal, with its usual cover of O", "Core levels of the products of the adsorption of SiH3(NiPr2) on the metals, nitrides and oxides that meet in selective deposition, changing the surface"], "slab": "The slab was cut from the bulk crystal, with 4 atomic layers. The lowest 2 are held at the bulk's places. Here its cell has 64 Mo, 8 O, Si, 17 H, 6 C and N in all, on 1.12 nm², which makes 0.89 of the added species per nm². The pattern of O is borrowed from W(110).", "definition": "A binding energy is the energy that takes one electron out of that atom's core shell, with the other electrons relaxed and the nuclei held, as in the main line of an X-ray photoelectron spectrum (XPS). It counts from the Fermi level. For a shift from a gas, the clean face's work function is added. A shift is this line less the other, so that a positive one is a higher binding energy. Its initial-state part is the change in the depth of the shell's Kohn–Sham level without a hole, and its final-state part is the rest, which is negative where the hole is better screened. Satellites, multiplets and vibrations are left out.", "method": "Plane-wave PAW DFT in VASP 6.6.1, in r²SCAN, RPBE and PBEsol, all on that one structure, with a cutoff of 450 eV, real-space projectors, Gaussian smearing of 0.15 eV, a Γ-centred 3×3 mesh, and the Coulomb kernel cut off across the vacuum. The PAW files are Mo_sv, O, Si_GW, H, C and N_GW. Each energy is the difference of two self-consistent total energies, with and without the hole (ΔSCF). The hole is spherical and has no spin, and the rest of the core is frozen. The runs have no spin. The electron goes to the Fermi level. Our own classical correction, for a charge and its mirror image with the calculated dipole, takes out the repulsion of the hole's periodic images. Charges are Bader's, from critic2, and count the hole's own. They're only a rough guide to a shift, since a hole makes its atom's basin swell, and the border between two atoms of one element moves easily. So a species' gain of Bader electrons overstates what the hole draws from the slab, most of all where its atom is bonded to the surface. A bond here is a distance within about 0.4 Å of the sum of two covalent radii. For H that is 0.3 Å, so a line's fragment may be named without an H that bridges to the surface.", "scale": "The calculation gives only differences, so each functional is made to match one measured line of each element, which no shift depends on: Si 2p3/2 at 107.1 eV in SiH4 gas (our estimate from the 107.3 eV that Ozaki et al., 2016 give for Si 2p, which we take for the doublet's centre); N 1s at 405.52 eV in NH3 gas (as given by Jana and Herbert, 2023); C 1s at 290.84 eV in CH4 gas (as given by Wang and Chong, 2025); O 1s at 539.9 eV in H2O gas (as given by Ozaki et al., 2016); Mo 3d5/2 at 227.9 eV from the Fermi level in molybdenum (as given by the X-Ray Data Booklet).", "known_errors": "Our lab check was on faces of metals, clean and with atoms or small molecules. r²SCAN missed 19 measured shifts of the substrate's own top atoms by 0.07 eV on average, or 20% of their mean size (RPBE by 0.06 eV and PBEsol by 0.06 eV), and by 0.1 at most, and had the right sign in 15 of the 15 of 0.2 eV or more. It missed 34 binding energies by 0.20 eV on average, or 0.05% (RPBE by 0.26 eV and PBEsol by 0.27 eV), and by 0.7 at most. In a change of those from one species or surface to another it missed by 0.29 eV, or 23% of the changes' mean size. That met our own marks. It had no case like this one, with such a species on this sort of substrate, so these values' errors may be larger. On the molecules by which we chose the PAW files, r²SCAN's shifts differed on average from those of all-electron PySCF, whose whole core relaxes, by 0.18 eV for Si (7%; 6 molecules; 0.11 eV in the final-state part alone), 0.04 eV for N (1%; 8 molecules; 0.02 eV in the final-state part alone), 0.05 eV for C (1%; 10 molecules; 0.03 eV in the final-state part alone), 0.03 eV for O (2%; 8 molecules; 0.05 eV in the final-state part alone) and 0.17 eV for Mo (3%; 4 molecules; 0.04 eV in the final-state part alone). In tests on Al, Cu or Ru, a line moved by 0.02 eV on average and 0.07 at most with the holes twice as far apart, at the same coverage (6 holes, in PBEsol); by 0.01 eV on average and 0.02 at most with a finer k-mesh (6 holes, in PBEsol); by 0.04 eV on average and 0.14 at most with a cutoff of 600 eV and exact projectors (6 holes, in r²SCAN). At the top of a tall species the holes' distance moved one by 0.11 eV. No thicker slab of a metal was tested. No shift of a surface species from a free molecule was checked against measurements, and such a one also has the error of the face's vacuum level. The lines are for this coverage, and include the field of the species in the other cells. In three PBEsol tests outside metals, a quarter of the coverage moved a line by 0.14 to 0.37 eV, or 14 to 27% of the species' change to the vacuum level. A line also depends on its structure: bonds 0.02 Å shorter moved one molecule's Hf 4f by 0.22 eV.", "substrate": {"about": "Its own lines are of a hole in a supercell of 64 atoms of the bulk crystal, at the slab's calculated lattice. The scales' crystals have lattices of their own, so even a pure metal's line can differ a little from the one that sets its scale.", "binding_energy_eV": {"Mo 3d5/2": {"r²SCAN": 227.9, "RPBE": 227.9, "PBEsol": 227.9}}, "clean_face's_work_function_eV": {"r²SCAN": 5.09, "RPBE": 4.9, "PBEsol": 5.16}, "work_function_with_the_species_in_r²SCAN_eV": 4.17}, "lines": [{"line": "Si 2p3/2", "atom": "Si1", "which_is": "Si in C6H16NSi, bonded to 2 H and N, and to O of the surface", "atoms_like_it_with_itself": 1, "bond_lengths_ang": {"H": [1.48, 1.48], "N": [1.69], "surface O": [1.7]}, "height_over_the_clean_face's_outermost_heavy_atom_ang": 1.9, "binding_energy_eV": {"r²SCAN": 101.28, "RPBE": 101.27, "PBEsol": 101.17}, "shifts": [{"from": "free SiH3(NiPr2)'s Si bonded to 3 H and N", "eV": {"r²SCAN": -0.04, "RPBE": -0.18, "PBEsol": -0.06}, "initial-state_part_in_r²SCAN_eV": 1.75, "final-state_part_in_r²SCAN_eV": -1.79}], "in_r²SCAN": {"bader_charge_without_and_with_the_hole_e": [2.88, 2.44], "species'_gain_of_bader_electrons_with_the_hole": 0.44, "correction_for_the_hole's_images_already_included_eV": -0.1}}, {"line": "N 1s", "atom": "N2", "which_is": "N in C6H16NSi, bonded to 2 C and Si", "atoms_like_it_with_itself": 1, "bond_lengths_ang": {"C": [1.48, 1.48], "Si": [1.69]}, "height_over_the_clean_face's_outermost_heavy_atom_ang": 2.8, "doubt": "With a hole in every cell the work function is under 2 eV, so the species probably draws too many electrons. In one such test, putting the holes twice as far apart cut those by 30%, and the line by 0.11 eV.", "binding_energy_eV": {"r²SCAN": 398.34, "RPBE": 398.41, "PBEsol": 398.47}, "shifts": [{"from": "free SiH3(NiPr2)'s N bonded to 2 C and Si", "eV": {"r²SCAN": -0.2, "RPBE": -0.27, "PBEsol": -0.19}, "initial-state_part_in_r²SCAN_eV": 1.31, "final-state_part_in_r²SCAN_eV": -1.51}], "in_r²SCAN": {"bader_charge_without_and_with_the_hole_e": [-1.56, -1.34], "species'_gain_of_bader_electrons_with_the_hole": 0.26, "correction_for_the_hole's_images_already_included_eV": -0.24}}, {"line": "C 1s", "atom": "C3", "which_is": "C in C6H16NSi, bonded to H, N and 2 C", "atoms_like_it_with_itself": 2, "bond_lengths_ang": {"H": [1.09], "N": [1.48], "C": [1.52, 1.53]}, "height_over_the_clean_face's_outermost_heavy_atom_ang": 3.0, "doubt": "With a hole in every cell the work function is under 2 eV, so the species probably draws too many electrons. In one such test, putting the holes twice as far apart cut those by 30%, and the line by 0.11 eV.", "binding_energy_eV": {"r²SCAN": 285.86, "RPBE": 285.92, "PBEsol": 285.88}, "shifts": [{"from": "free SiH3(NiPr2)'s C bonded to H, N and 2 C", "eV": {"r²SCAN": -0.4, "RPBE": -0.46, "PBEsol": -0.39}, "initial-state_part_in_r²SCAN_eV": 0.99, "final-state_part_in_r²SCAN_eV": -1.39}], "in_r²SCAN": {"bader_charge_without_and_with_the_hole_e": [0.41, -0.71], "species'_gain_of_bader_electrons_with_the_hole": 0.23, "correction_for_the_hole's_images_already_included_eV": -0.28}}, {"line": "C 1s", "atom": "C4", "which_is": "C in C6H16NSi, bonded to 3 H and C", "atoms_like_it_with_itself": 4, "bond_lengths_ang": {"H": [1.09, 1.09, 1.09], "C": [1.53]}, "height_over_the_clean_face's_outermost_heavy_atom_ang": 4.4, "doubt": "With a hole in every cell the work function is under 2 eV, so the species probably draws too many electrons. In one such test, putting the holes twice as far apart cut those by 30%, and the line by 0.11 eV.", "binding_energy_eV": {"r²SCAN": 285.34, "RPBE": 285.37, "PBEsol": 285.28}, "shifts": [{"from": "free SiH3(NiPr2)'s C bonded to 3 H and C", "eV": {"r²SCAN": 0.13, "RPBE": 0.01, "PBEsol": 0.1}, "initial-state_part_in_r²SCAN_eV": 0.98, "final-state_part_in_r²SCAN_eV": -0.85}], "in_r²SCAN": {"bader_charge_without_and_with_the_hole_e": [-0.03, -1.12], "species'_gain_of_bader_electrons_with_the_hole": 0.38, "range_of_the_like_atoms'_initial-state_shifts_from_this_one_eV": [-0.04, 0.05], "correction_for_the_hole's_images_already_included_eV": -0.29}}, {"line": "O 1s", "atom": "O5", "which_is": "surface O bonded to 3 Mo, and to Si of the species", "atoms_like_it_with_itself": 1, "bond_lengths_ang": {"Mo": [2.13, 2.22, 2.22], "species Si": [1.7]}, "height_over_the_clean_face's_outermost_heavy_atom_ang": 0.3, "binding_energy_eV": {"r²SCAN": 531.43, "RPBE": 531.43, "PBEsol": 531.62}, "in_r²SCAN": {"bader_charge_without_and_with_the_hole_e": [-1.43, -0.92], "correction_for_the_hole's_images_already_included_eV": -0.02}}, {"line": "Mo 3d5/2", "atom": "Mo6", "which_is": "surface Mo bonded to O, H and 10 Mo", "atoms_like_it_with_itself": 2, "bond_lengths_ang": {"O": [2.05], "H": [2.14], "Mo": "2.60 to 3.21"}, "height_over_the_clean_face's_outermost_heavy_atom_ang": -1.2, "binding_energy_eV": {"r²SCAN": 228.04, "RPBE": 227.99, "PBEsol": 227.98}, "shifts": [{"from": "the substrate's own line", "eV": {"r²SCAN": 0.14, "RPBE": 0.09, "PBEsol": 0.09}, "initial-state_part_in_r²SCAN_eV": 0.28, "final-state_part_in_r²SCAN_eV": -0.14}], "in_r²SCAN": {"bader_charge_without_and_with_the_hole_e": [0.46, 0.02], "correction_for_the_hole's_images_already_included_eV": 0.0}}, {"line": "Mo 3d5/2", "atom": "Mo7", "which_is": "surface Mo bonded to H, 2 O and 10 Mo", "atoms_like_it_with_itself": 1, "bond_lengths_ang": {"H": [1.99], "O": [2.04, 2.22], "Mo": "2.65 to 3.20"}, "height_over_the_clean_face's_outermost_heavy_atom_ang": -1.1, "binding_energy_eV": {"r²SCAN": 228.18, "RPBE": 228.14, "PBEsol": 228.13}, "shifts": [{"from": "the substrate's own line", "eV": {"r²SCAN": 0.28, "RPBE": 0.24, "PBEsol": 0.24}, "initial-state_part_in_r²SCAN_eV": 0.4, "final-state_part_in_r²SCAN_eV": -0.12}], "in_r²SCAN": {"bader_charge_without_and_with_the_hole_e": [0.61, 0.15], "correction_for_the_hole's_images_already_included_eV": 0.0}}], "agreement_of_the_functionals": {"shifts_whose_sign_they_agree_on": 3, "shifts_whose_sign_they_disagree_on": 0, "other_shifts_within_0.1_eV_of_zero_in_one_or_more": 3, "their_mean_span": "0.08 eV, or 43% of the shifts' mean size"}, "clean_face's_top_atoms'_binding_energies_in_r²SCAN_eV": ["O bonded to 3 Mo, 0.0 Å deep: 530.12", "Mo bonded to 2 O and 10 Mo, 1.1 Å deep: 228.29", "Mo bonded to O and 10 Mo, 1.2 Å deep: 228.05", "Mo bonded to 14 Mo, 3.4 Å deep: 228.01"], "structure": {"about": "In Å, with z along the outward normal. The atoms with lines are numbered, and the rest of the species and the slab's nearest atoms follow.", "cell_ang": [[10.891, 0.0, 0.0], [-3.63, 10.268, 0.0], [0.0, 0.0, 24.0]], "atoms": ["Si1 0.00 0.00 0.00", "N2 -1.02 -1.04 0.87", "C3 -0.65 -2.46 1.03", "C4 -0.40 -2.83 2.49", "O5 -0.25 0.02 -1.68", "Mo6 1.89 4.42 -3.12", "Mo7 0.19 1.70 -3.05", "H 1.41 -0.44 0.14", "H -0.21 1.40 0.41", "C -1.68 -3.39 0.39", "C -2.27 -0.59 1.52", "C -2.00 0.31 2.72", "C -3.20 0.07 0.52", "H -2.65 -3.38 0.90", "H -1.86 -3.09 -0.65", "H -1.32 -4.42 0.39", "H 0.28 -2.60 0.48", "H -1.31 -2.73 3.09", "H 0.37 -2.19 2.92", "H -0.08 -3.87 2.56", "H -2.77 -1.49 1.88", "H -1.55 1.25 2.40", "H -1.33 -0.17 3.43", "H -2.94 0.54 3.23", "H -3.44 -0.61 -0.30", "H -4.15 0.37 0.98", "H -2.75 0.98 0.09", "H 1.58 2.63 -1.98", "O -1.21 2.66 -1.92", "O 3.36 5.21 -1.93", "Mo 1.13 -0.85 -3.06", "Mo -1.74 -0.70 -3.16", "O 7.87 7.78 -1.94", "Mo -0.71 4.28 -3.07", "Mo 2.83 1.78 -3.09", "Mo 2.93 5.60 -5.27", "Mo 1.01 6.93 -3.12", "Mo 6.45 6.94 -3.12", "Mo -0.71 0.46 -5.28", "Mo 1.10 3.04 -5.32", "Mo -2.61 1.82 -3.13", "O 2.41 7.77 -1.94", "Mo 4.76 4.26 -3.06", "Mo 3.84 6.82 -3.06", "O -5.72 0.06 -1.95", "Mo -4.30 -0.87 -3.07", "Mo 0.18 5.60 -5.33", "Mo 2.00 0.47 -5.32", "Mo -1.62 3.03 -5.28", "Mo 3.83 3.02 -5.27", "O 4.28 2.63 -1.93"]}, "run_times": ["the ground state of a slab in VASP, in PBEsol and then RPBE and then r²SCAN (97 atoms): 3,797 s on 16 vCPUs (AMD EPYC).", "a core hole of a slab in VASP, in PBEsol and then RPBE and then r²SCAN, 7 runs (97 atoms): 2,402 to 6,467 s each on 16 vCPUs (AMD EPYC, Intel Xeon)."]}